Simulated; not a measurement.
{"formula": "BaSnO3", "space_group": "Pnma", "property": "refractive index and optical absorption", "method": {"name": "r²SCAN by independent particles, moved to HSE06's gap, without excitons, local fields, phonons or spin–orbit coupling", "program": "dft", "known_error": "In our tests on 54 crystals with direct gaps over 1.2 eV, it missed the refractive index measured below the gap by 3% on average, while Abbe numbers were about a quarter too high, and absorption near the edge was often only half the measured."}, "notes": ["The remaining notes are on the crystal's structure and ground state.", "The gap in r²SCAN is typically 20 to 30% too narrow, by our tests."], "values": {"refractive_index_at_long_wavelengths": 1.82, "electronic_permittivity": 3.32, "refractive_index_at_589_nm": 1.86, "refractive_index_at_589_nm_by_polarisation": {"along a": 1.85, "along b": 1.84, "along c": 1.89}, "birefringence_at_long_wavelengths": 0.044, "birefringence_at_589_nm": 0.046, "abbe_number": 31, "onset_of_direct_absorption_at_1_per_μm_eV": 4.17, "onset_above_band_gap_eV": 0.17, "onset_of_direct_absorption_at_10_per_μm_eV": 4.92, "direct_absorption_at_589_nm_per_μm": 0, "efficiency_of_an_ideal_solar_cell_0.5_μm_thick_by_direct_absorption_percent": 0.0}, "measured": ["Measured on BaSnO3 (cubic perovskite, Pm-3m): electronic permittivity 4.3 (single crystal, 300 K, spectroscopic ellipsometry).", "Measured on BaSnO3 (cubic perovskite, Pm-3m): electronic permittivity 3.3 (single crystal).", "Measured on BaSnO3 (cubic perovskite, Pm-3m): electronic permittivity 3.39 (single crystal, melt-grown, ellipsometry).", "Measured on BaSnO3 (cubic perovskite, Pm-3m): refractive index 2.09 (single crystal, at 600 nm).", "Measured on BaSnO3 (Pm-3m): refractive index 2.35 (single crystal, at 355 nm, melt-grown, ellipsometry).", "Measured on BaSnO3 (cubic perovskite, Pm-3m): refractive index 1.94 (single crystal, at 1000 nm).", "Measured on BaSnO3 (Pm-3m): refractive index 1.92 (single crystal, at 1800 nm, melt-grown).", "Measured on BaSnO3 (Pm-3m): refractive index 2.07."], "structure": {"cell": {"a": 13.733, "b": 4.203, "c": 6.334}, "sites": [["Ba", "4c", 0.1388, 0.25, 0.0874], ["Sn", "4c", 0.4144, 0.25, 0.0698], ["O", "4c", 0.057, 0.25, 0.5278], ["O", "4c", 0.3081, 0.25, 0.869], ["O", "4c", 0.4193, 0.25, 0.3737]], "relaxed_in": "r²SCAN", "starting_structure": "a calculated one from the Alexandria database"}, "ground_state": {"method": "r²SCAN", "program": "dft", "energy_above_hull_meV_per_atom": 174, "magnetic_order": "none"}, "notes_on_the_results": {"notes": ["Every transition is moved up by 1.07 eV, which makes the least direct gap 4.12 eV, as in HSE06. The band gap in HSE06 is 4.01 eV, and without phonons nothing is absorbed between the two.", "The transition across r²SCAN's least direct gap, at Γ, is allowed: its Kane energy 2|p|²/m is 1.43 eV, as a mean over polarisations (0.00 along a, 4.3 along b and 0.00 along c). That is summed over the 2 transitions within about 0.03 eV of the lowest.", "Some polarisation reaches 1 per μm at 4.13 eV, and at 4.43 eV all of them do, a spread of 0.30 eV. By axis, it is first reached at 4.32 eV along a, 4.13 eV along b and 4.43 eV along c.", "Up to 11 eV, the mean ε₂, smoothed by 0.1 eV, has peaks of 2.6 at 6.6 eV, 3.3 at 8.2 eV and 3.4 at 9.9 eV.", "The onsets share the error of HSE06's gap. In our tests on crystals other than halides to which it gave 4 to 6 eV, HSE06 missed 14 measured band gaps by 0.4 eV on average, nearly always too narrow, and 28 edges of absorption by as much, either way.", "The remaining notes are on the crystal's structure and ground state.", "The crystal lies 174 meV per atom above another structure of this formula, a measured one (COD 1538370) in space group Pm-3m."]}, "run_times": {"this_property": ["HSE06 single point with band energies (20 atoms, 24 k-points, bands at 5 k-points): 19 s on 16 vCPUs (AMD EPYC).", "r²SCAN single point with independent-particle optics (20 atoms, 48 k-points, 24-point k-mesh for the optics, 177 bands, k·p interpolation between the k-points): 77 s on 4 vCPUs (AMD EPYC).", "r²SCAN single point with independent-particle optics (20 atoms, 48 k-points, 1 k-point for the optics, 55 empty bands): 29 s on 4 vCPUs (AMD EPYC).", "Together these used 12 vCPU-minutes."]}}